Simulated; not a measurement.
{"material": "amorphous SiO₂/largely crystalline HfO₂ with an oxide layer of 75% Ga and 25% Nd", "family": "dipole layers between amorphous silica and largely crystalline hafnia", "design": {"dopant": "Ga", "codopant": "Nd", "share": 25}, "added_cations_1e14_per_cm2": {"Ga": 5.44, "Nd": 1.81}, "method": "Learned potentials made this structure. NEP89 quenched the two films, and PET-MAD relaxed them, and then, with every mass set to 25 u, melted the middle of the stack at 5000 K, held it at 3200 K for 4.5 ps, cooled it to 1400 K in 9 ps and then to 100 K, and relaxed it. r²SCAN in our DFT code at 500 eV (PAW, Γ point, dipole correction) then relaxed it for up to 12 steps, towards 0.12 eV/Å. Atoms tagged 0 stayed where the potentials put them, and those tagged 2 moved as one body. The undoped stacks' and crystalline oxides' values were calculated beforehand in our DFT code, with the same PAW files. A threshold shift is the vacuum step of a blank, which is the same stack with a layer of HfO₂, less this stack's. The learned potential is poor for open 4f shells, so it melted La in place of Nd, and only the DFT relaxation tells the two apart. There Nd is trivalent, with its 4f electrons held in the core, so their levels are left out of the gap.", "check_against_measurements": "This method missed its check: for six elements, differences between mean shifts were 0.32 V off, where 0.25 was allowed and predicting no change gives 0.44. That supports a large change's direction, and not its size. The other quantities are unchecked. No measured shift was compared for Ga. No measured shift was compared for Nd.", "limits": "There is no silicon channel, gate metal or fixed charge, and the layer was put at the interface by hand. The potentials have no explicit long-range electrostatics. PET-MAD's energies favour large dipoles more than r²SCAN's do, so it probably exaggerates differences between layers. The slab's free faces can set its gap. The melt's height is fixed by an assumed volume for each oxide, which the added thickness mostly repeats.", "note": "This is one small glass. Its step scatters from glass to glass by 0.6 to 1.2 V, depending on the layer, so only the mean of many is a prediction. A state's shares are as our DFT code divides it among the atoms, and another division would give other shares.", "caution": "Some of these results are doubtful; see the notes after them.", "zero_of_the_shifts": "The blank only adds HfO₂ to HfO₂, which should shift nothing, yet its vacuum step lies 0.26 ± 0.05 V from that of the stack with no layer, for an unknown cause. So the zero of these shifts is unsure by about that much, and those from the blank were mostly more negative than the measured ones. This layer's mean shift is negative from the blank and positive from the stack with no layer, so the calculation doesn't show which way it moves a threshold.", "threshold_shift_of_all_cells_V": {"mean": -0.177, "standard_error": 0.075, "cells": 128, "mean_from_the_stack_with_no_layer": 0.088}, "r2SCAN": {"vacuum_step_hafnia_less_silica_eV": -1.023, "slab_gap_eV": 4.02, "highest_filled_state_shares": {"O": 0.94, "Si": 0.01, "Hf": 0.0, "Ga": 0.05, "Nd": 0.0}, "lowest_empty_state_shares": {"O": 0.53, "Si": 0.01, "Hf": 0.29, "Ga": 0.16, "Nd": 0.01}, "threshold_shift_V": -0.603, "largest_force_left_eV_per_angstrom": 0.1, "dopants": {"Ga": {"effective_coordination_number": 4.25, "oxygen_bond_angstrom": 1.89, "share_of_its_oxygens_on_Si": 0.29, "share_of_its_oxygens_on_Hf": 0.67}, "Nd": {"effective_coordination_number": 5.03, "oxygen_bond_angstrom": 2.377, "share_of_its_oxygens_on_Si": 0.67, "share_of_its_oxygens_on_Hf": 0.25}}, "Si_O_Si_bridges": 43, "oxygens_on_one_Si": 10, "O_O_bonds": 0}, "structure_from_the_learned_potentials": {"cell_angstrom": [10.5, 10.5, 29.0], "elements": "O Si O O O O O O O O O O O Si Si Si O O Si Si O O O O Si Si O Si Si O Si O Si O O O O Si O Si Si O O O Si O O O O O Si O O O O O O O Si O Si O Si O O Si Si Si Si O O O O Hf O O O Hf O O O Hf O O Hf O O Hf Hf O O Hf O O O O Hf O O O O Hf Hf O Hf O Hf Hf O Hf O O O Hf O O Hf O O Hf O O O Hf Hf O Hf O O O O Hf Hf O O Hf O O O O O Hf O O Ga Ga Ga Ga Ga O O Nd O O O O O Nd O O Ga O O O", "tags": "10011000111011110011001000001110011011000111110101101001111000011100110012112122211122112221111112212122222121121222112122112111221221122111222111111111111111111111", "positions_angstrom": [[9.152, 8.43, 12.899], [8.002, 7.991, 6.255], [7.133, 3.147, 7.626], [7.8, 6.595, 9.704], [3.301, 3.501, 13.566], [8.863, 3.274, 5.718], [6.727, 7.056, 5.868], [1.797, 2.548, 8.704], [4.165, 3.021, 16.023], [0.019, 0.911, 15.955], [3.71, 5.564, 15.095], [3.029, 1.208, 6.79], [1.116, 8.341, 11.961], [8.848, 10.059, 13.143], [0.793, 5.144, 11.399], [4.295, 4.107, 14.778], [7.755, 9.486, 5.593], [6.931, 1.698, 5.369], [7.41, 3.714, 14.213], [2.5, 9.093, 11.652], [6.109, 5.636, 8.001], [7.339, 0.576, 7.729], [0.309, 4.071, 10.243], [2.779, 5.827, 8.606], [5.842, 5.8, 6.414], [6.678, 1.872, 8.496], [9.803, 2.257, 8.173], [6.895, 0.259, 6.17], [4.576, 9.047, 9.723], [0.862, 4.549, 12.904], [1.648, 3.395, 13.743], [10.271, 7.116, 8.386], [10.006, 3.238, 6.855], [1.989, 0.132, 11.19], [7.708, 2.879, 12.751], [5.298, 10.439, 6.172], [3.708, 3.728, 10.192], [7.114, 1.658, 11.826], [10.113, 4.796, 7.301], [2.876, 5.554, 7.006], [8.895, 7.682, 9.044], [6.932, 1.993, 10.166], [8.233, 5.079, 14.398], [5.681, 1.283, 12.558], [10.098, 7.905, 11.65], [10.345, 0.178, 12.877], [8.03, 8.326, 7.839], [2.279, 5.72, 11.071], [1.516, 6.285, 6.422], [5.1, 10.136, 10.79], [0.734, 0.972, 11.846], [4.183, 9.732, 8.338], [7.968, 0.275, 11.966], [0.881, 2.665, 6.206], [4.234, 6.1, 6.283], [9.45, 8.559, 10.298], [1.249, 8.402, 15.592], [3.229, 8.394, 10.372], [3.472, 5.304, 10.023], [3.01, 3.944, 6.813], [10.464, 6.344, 6.962], [6.355, 4.455, 5.598], [4.367, 0.51, 7.376], [10.154, 6.301, 11.501], [10.465, 1.549, 10.555], [6.189, 6.499, 9.372], [2.219, 2.569, 7.125], [7.271, 3.165, 6.013], [0.319, 2.654, 9.431], [5.738, 8.039, 9.293], [9.401, 7.14, 5.956], [5.075, 1.674, 8.278], [6.101, 9.661, 18.573], [9.239, 10.064, 23.203], [3.831, 10.096, 19.771], [0.797, 10.106, 18.442], [5.739, 8.601, 21.81], [9.306, 5.713, 19.399], [2.239, 0.824, 21.623], [2.24, 3.349, 21.812], [7.49, 0.858, 23.579], [1.569, 10.306, 16.121], [2.122, 2.58, 18.013], [5.644, 2.06, 18.025], [7.488, 7.482, 22.1], [3.987, 6.109, 23.571], [7.573, 7.144, 19.912], [4.038, 3.461, 18.161], [2.239, 10.066, 23.205], [3.99, 8.916, 23.631], [9.237, 0.818, 21.62], [5.558, 0.773, 19.547], [7.497, 1.832, 19.918], [5.794, 4.015, 14.186], [7.426, 8.223, 16.371], [9.377, 7.128, 17.892], [7.433, 3.247, 18.022], [3.989, 0.858, 23.575], [2.239, 8.599, 21.812], [6.218, 8.718, 13.686], [5.74, 6.075, 21.618], [0.825, 4.091, 17.148], [3.989, 2.234, 22.104], [9.239, 3.344, 21.815], [5.739, 4.818, 23.2], [7.486, 3.668, 23.63], [3.988, 7.485, 22.102], [2.54, 6.872, 16.141], [7.488, 8.916, 23.627], [4.23, 8.634, 18.351], [3.927, 2.129, 19.901], [0.49, 3.665, 23.63], [7.598, 4.57, 19.612], [5.74, 10.067, 23.203], [9.241, 8.595, 21.812], [0.486, 6.106, 23.58], [9.266, 0.803, 19.417], [4.009, 4.797, 19.702], [9.242, 6.068, 21.619], [2.246, 0.931, 19.299], [2.233, 6.073, 21.621], [3.99, 3.668, 23.63], [0.67, 4.87, 19.214], [2.342, 6.061, 19.457], [0.488, 7.479, 22.105], [2.354, 7.613, 18.069], [5.844, 5.82, 19.496], [1.511, 2.143, 12.643], [0.49, 8.915, 23.631], [7.488, 6.109, 23.571], [9.261, 4.259, 17.665], [2.239, 4.817, 23.203], [7.488, 2.231, 22.105], [1.157, 3.344, 15.243], [4.01, 7.322, 20.003], [0.489, 2.23, 22.104], [5.739, 3.35, 21.809], [5.832, 4.532, 17.818], [2.756, 0.715, 14.873], [0.44, 1.778, 19.97], [5.742, 0.824, 21.623], [9.239, 4.816, 23.204], [0.487, 0.856, 23.575], [8.835, 9.411, 19.055], [8.741, 1.187, 15.82], [4.196, 1.069, 15.931], [7.419, 8.283, 18.27], [5.899, 8.93, 15.496], [10.456, 8.476, 18.693], [0.489, 7.301, 20.003], [3.207, 0.184, 17.446], [3.793, 1.978, 11.424], [3.49, 9.339, 12.868], [5.736, 0.246, 15.698], [5.721, 7.224, 18.149], [8.528, 1.472, 17.668], [2.695, 5.092, 17.55], [9.188, 6.89, 15.383], [4.186, 8.271, 16.261], [7.748, 2.753, 15.527], [5.28, 9.806, 12.667], [4.996, 5.891, 10.317], [8.37, 10.359, 14.616], [0.71, 5.846, 16.137]]}, "structure_after_r2SCAN": {"cell_angstrom": [10.5, 10.5, 29.0], "elements": "O Si O O O O O O O O O O O Si Si Si O O Si Si O O O O Si Si O Si Si O Si O Si O O O O Si O Si Si O O O Si O O O O O Si O O O O O O O Si O Si O Si O O Si Si Si Si O O O O Hf O O O Hf O O O Hf O O Hf O O Hf Hf O O Hf O O O O Hf O O O O Hf Hf O Hf O Hf Hf O Hf O O O Hf O O Hf O O Hf O O O Hf Hf O Hf O O O O Hf Hf O O Hf O O O O O Hf O O Ga Ga Ga Ga Ga O O Nd O O O O O Nd O O Ga O O O", "tags": "10011000111011110011001000001110011011000111110101101001111000011100110012112122211122112221111112212122222121121222112122112111221221122111222111111111111111111111", "positions_angstrom": [[9.24, 8.28, 12.832], [8.002, 7.991, 6.255], [7.133, 3.147, 7.626], [7.816, 6.595, 9.705], [3.445, 3.361, 13.123], [8.863, 3.274, 5.718], [6.727, 7.056, 5.868], [1.797, 2.548, 8.704], [4.422, 2.903, 15.487], [0.225, 0.71, 15.399], [3.91, 5.448, 14.537], [3.029, 1.208, 6.79], [1.207, 8.168, 11.929], [8.757, 9.895, 12.917], [0.824, 5.045, 11.322], [4.509, 4.001, 14.249], [7.755, 9.486, 5.593], [6.931, 1.698, 5.369], [7.627, 3.69, 13.86], [2.614, 8.891, 11.632], [6.109, 5.636, 8.001], [7.339, 0.576, 7.729], [0.263, 3.937, 10.258], [2.779, 5.827, 8.606], [5.842, 5.8, 6.414], [6.678, 1.872, 8.496], [9.803, 2.257, 8.173], [6.895, 0.259, 6.17], [4.589, 9.02, 9.709], [0.934, 4.47, 12.83], [1.804, 3.243, 13.436], [10.271, 7.116, 8.386], [10.006, 3.238, 6.855], [2.101, -0.061, 11.203], [7.974, 2.742, 12.527], [5.298, 10.439, 6.172], [3.826, 3.673, 10.024], [7.172, 1.592, 11.686], [10.113, 4.796, 7.301], [2.876, 5.554, 7.006], [8.895, 7.682, 9.044], [6.991, 2.005, 10.085], [8.469, 5.029, 14.011], [5.71, 1.398, 12.377], [10.188, 7.81, 11.567], [10.292, 0.024, 12.663], [8.03, 8.326, 7.839], [2.319, 5.584, 11.021], [1.516, 6.285, 6.422], [5.003, 10.143, 10.788], [0.78, 0.778, 11.699], [4.183, 9.732, 8.338], [7.931, 0.148, 11.725], [0.881, 2.665, 6.206], [4.234, 6.1, 6.283], [9.511, 8.546, 10.28], [1.457, 8.255, 15.088], [3.27, 8.263, 10.284], [3.529, 5.234, 9.971], [3.01, 3.944, 6.813], [10.464, 6.344, 6.962], [6.355, 4.455, 5.598], [4.367, 0.51, 7.376], [10.192, 6.209, 11.402], [10.548, 1.298, 10.368], [6.203, 6.5, 9.378], [2.219, 2.569, 7.125], [7.271, 3.165, 6.013], [0.322, 2.557, 9.413], [5.776, 8.049, 9.27], [9.401, 7.14, 5.956], [5.075, 1.674, 8.278], [6.423, 9.577, 17.91], [9.583, 9.942, 22.632], [4.175, 9.987, 19.154], [1.116, 10.011, 17.881], [6.082, 8.479, 21.238], [9.618, 5.611, 18.866], [2.582, 0.702, 21.052], [2.583, 3.227, 21.24], [7.833, 0.736, 23.008], [1.79, 10.167, 15.558], [2.467, 2.484, 17.521], [5.974, 1.931, 17.429], [7.832, 7.36, 21.528], [4.331, 5.987, 23.0], [7.917, 7.053, 19.346], [4.37, 3.355, 17.629], [2.583, 9.944, 22.633], [4.334, 8.794, 23.06], [9.581, 0.696, 21.049], [5.909, 0.661, 18.964], [7.819, 1.704, 19.369], [6.023, 4.003, 13.72], [7.762, 8.061, 15.839], [9.73, 7.017, 17.343], [7.744, 3.166, 17.484], [4.333, 0.736, 23.003], [2.583, 8.477, 21.241], [6.578, 8.587, 13.138], [6.083, 5.953, 21.047], [1.13, 3.998, 16.727], [4.332, 2.112, 21.533], [9.582, 3.222, 21.244], [6.083, 4.696, 22.629], [7.83, 3.546, 23.058], [4.331, 7.363, 21.53], [2.801, 6.755, 15.599], [7.832, 8.794, 23.055], [4.551, 8.499, 17.784], [4.291, 2.003, 19.335], [0.834, 3.543, 23.058], [7.894, 4.484, 19.088], [6.084, 9.945, 22.632], [9.584, 8.473, 21.24], [0.83, 5.984, 23.008], [9.614, 0.685, 18.885], [4.336, 4.68, 19.17], [9.586, 5.946, 21.047], [2.584, 0.826, 18.735], [2.577, 5.951, 21.05], [4.333, 3.546, 23.058], [0.999, 4.774, 18.748], [2.674, 5.964, 18.912], [0.832, 7.357, 21.534], [2.656, 7.526, 17.525], [6.156, 5.705, 18.944], [1.527, 2.076, 12.314], [0.833, 8.793, 23.06], [7.832, 5.987, 23.0], [9.579, 4.19, 17.189], [2.582, 4.695, 22.631], [7.831, 2.109, 21.534], [1.414, 3.087, 14.951], [4.347, 7.209, 19.433], [0.833, 2.108, 21.532], [6.082, 3.228, 21.238], [6.137, 4.435, 17.267], [2.855, 0.675, 14.26], [0.786, 1.667, 19.408], [6.085, 0.702, 21.051], [9.583, 4.694, 22.632], [0.83, 0.734, 23.004], [9.162, 9.313, 18.461], [9.004, 1.182, 15.36], [4.317, 0.994, 15.318], [7.747, 8.179, 17.725], [6.221, 8.619, 14.95], [10.795, 8.371, 18.118], [0.825, 7.215, 19.44], [3.482, 0.09, 16.82], [3.832, 1.819, 11.144], [3.641, 8.957, 12.831], [5.58, -0.086, 14.641], [6.063, 7.119, 17.608], [8.907, 1.438, 17.185], [3.021, 5.0, 17.036], [9.543, 6.764, 14.932], [4.52, 8.06, 15.729], [7.939, 2.754, 15.209], [5.315, 9.844, 12.748], [5.012, 5.893, 10.312], [8.306, 10.366, 14.359], [1.018, 5.693, 15.643]]}, "notes_on_the_results": {"known_limit": "Where our DFT code holds a lanthanide's 4f shell in the core, it uses pslibrary's PAW files with an added f projector. That projector was set by agreement with VASP, so a repeat in VASP isn't wholly independent. "}, "run_times": ["melt and quench of 2 cells with the learned potential PET-MAD, 64 runs (164 atoms): 2,640 to 5,559 s each on 4 vCPUs (AMD EPYC, Intel Xeon).", "r²SCAN relaxation in our DFT code, 128 runs (164 atoms): 117 to 1,167 s each on 16 vCPUs (AMD EPYC, Intel Xeon).", "HSE06 single point in our DFT code, 4 runs (164 atoms): 481 to 775 s each on 16 vCPUs (AMD EPYC, Intel Xeon)."]}